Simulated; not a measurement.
{"formula": "ZnIn2TeSe3", "space_group": "P1", "property": "point defect", "of": {"defect": "In vacancy", "site": ["In", "1a", 0.4881, 0.5154, 0.0026]}, "method": {"name": "r²SCAN+rVV10 supercell at one k-point, searched from several starting structures in PBEsol, corrected for its size, and set against HSE06's band edges", "program": "VASP 6.6.1, with our DFT code for the band edges and the permittivity, and pydefect 0.10.1 for the correction", "known_error": "This sort of defect wasn't checked systematically, but donors' levels deeper than 0.1 eV were 0.4 eV from measured ones on average, and anion vacancies' 0.6 eV, and localised holes were up to 0.8 eV too deep; formation energies were 0.5 eV off for Schottky and Frenkel pairs, nearly all in halides, and a like calculation of neutral oxygen vacancies was 0.8 eV off."}, "notes": ["Charges from +3 to −3 were calculated, in a supercell of 49 atoms whose images lie 11.0 Å apart. There, at one mean-value k-point, away from Γ, VASP relaxed 53 defect structures with PBEsol, and then, with r²SCAN+rVV10, the best at each charge that the defect held. A relaxation stops, often at its first step in the second functional, once it is predicted to gain under 4 meV more in the first or 8 meV in the second, and that gain is counted. One that runs out of steps may have up to 50 meV left. The size correction (after Kumagai and Oba) uses a static permittivity of 10.3 to 11.1 by axis. Of two sites it is on the one that is lowest at a charge of −3, by 0.02 eV in PBEsol. Its other charges were started only there, and on another site its levels may differ.", "The remaining notes are on the crystal's structure and ground state.", "The gap in r²SCAN+rVV10 is typically 20 to 30% too narrow, by our tests."], "caution": "Some of these results are doubtful; see the notes after them.", "values": {"host_band_gap_eV": 1.66, "stable_charges": [2, 1, -1, -2, -3], "further_charges_may_be_stable": true, "transition_levels": [{"charges": "+2/+1", "above_valence_band_eV": 0.15, "below_conduction_band_eV": 1.5}, {"charges": "+1/-1", "above_valence_band_eV": 0.53, "below_conduction_band_eV": 1.13}, {"charges": "-1/-2", "above_valence_band_eV": null, "below_conduction_band_eV": null}, {"charges": "-2/-3", "above_valence_band_eV": 1.58, "below_conduction_band_eV": 0.08, "kind": "hole localised at the defect"}], "formation_energy_with_fermi_level_at_valence_band_top_eV": {"+3": 2.37, "+2": 2.18, "+1": 2.34, "0": 2.88, "-1": 3.39, "-2": 4.22, "-3": 5.8}, "formation_energy_with_fermi_level_in_mid_gap_eV": 2.56, "growth_for_these_energies": {"favours_the_defect": "most", "chemical_potentials_from_elements_at_0_K_eV": {"In": -1.05}, "in_equilibrium_with": ["the phases into which the crystal would decompose, in its place", "solid ZnIn₂Se₄ from the Materials Project", "solid ZnIn₂Te₄ from the Materials Project", "solid In₂Te₅ from the Materials Project", "solid ZnSe from the Materials Project"]}, "opposite_growth": {"chemical_potentials_from_elements_at_0_K_eV": {"In": -0.52}, "in_equilibrium_with": ["the phases into which the crystal would decompose, in its place", "solid ZnIn₂Se₄ from the Materials Project", "solid ZnIn₂Te₄ from the Materials Project", "solid ZnSe from the Materials Project", "solid InTe (structure by analogy)"], "adds_to_formation_energy_eV": 0.53}, "unpaired_electrons": {"+2": 1, "+1": 0, "-1": null, "-2": 1, "-3": 0}, "capture_of_a_carrier": {"charge_before": 1, "captures": "electron", "zero_phonon_line_eV": 1.11, "relaxation_energy_eV": 1.33, "mean_phonon_energy_meV": null, "huang_rhys_factor": null, "classical_barrier_to_nonradiative_capture_eV": null, "emission_peak_if_radiative_eV": null, "emission_width_at_300_K_eV": null}}, "structure": {"cell": {"a": 5.817, "b": 5.836, "c": 7.105, "alpha": 113.3, "beta": 113.18, "gamma": 90.82}, "sites": [["Zn", "1a", 0, 0, 0], ["In", "1a", 0.2588, 0.7745, 0.5139], ["In", "1a", 0.4881, 0.5154, 0.0026], ["Te", "1a", 0.8619, 0.3536, 0.2822], ["Se", "1a", 0.0892, 0.1414, 0.7466], ["Se", "1a", 0.385, 0.9214, 0.26], ["Se", "1a", 0.6464, 0.6243, 0.7455]], "relaxed_in": "r²SCAN+rVV10", "starting_structure": "a calculated one from the Open Quantum Materials Database"}, "ground_state": {"method": "r²SCAN+rVV10", "program": "our DFT code", "energy_above_hull_meV_per_atom": 9, "magnetic_order": "none"}, "notes_on_the_results": {"notes": ["Aligned by the mean electrostatic potential, HSE06's valence-band top lies 0.23 eV below r²SCAN+rVV10's, and its conduction-band bottom 0.20 eV above r²SCAN+rVV10's, whose gap is 1.23 eV with the supercell's settings. These values leave out spin–orbit coupling, which narrows the ground state's gap by 0.10 eV. Unless it is said below, a deep level stays put while those edges move, so its depth changes by that edge's shift.", "The level (+1/−1) takes more than one electron at once, but there the charge 0 lies 0.02 eV higher, so near that a negative U isn't shown. The level (−1/−2) isn't settled, since if the localised hole comes out too deep, it comes out too near the valence band. The crossing (−1/−3) doesn't depend on that, and lies 1.21 eV above the valence-band top. At the level (−2/−3) the hole is localised on and around one Te (one with 1 In and 1 Zn neighbours). Its energy is taken from the orbital that it empties, in the distorted cell with that orbital filled, since r²SCAN would spread it out, and moves with the valence-band top from r²SCAN to HSE06.", "At a charge of −3, its 3 nearest Se (at first 2.61 Å away) move about 0.2 Å inwards, and its nearest Te (at first 2.78 Å away) moves about 0.5 Å inwards. At a charge of −1, one Se atom nearby moves 1.2 Å towards the site, and then has 1 Zn at 2.60 Å, 1 Te at 2.68 Å and 1 In at 2.69 Å. At a charge of +1, one Te atom nearby moves 3.3 Å, into the empty site, and then has 3 Se at 2.72 to 2.80 Å. At a charge of +2, with one unpaired electron and 86% of the atoms' spin on one Te and three Se, one Te atom nearby moves 2.9 Å, into the empty site, and then has 3 Se at 2.65 to 2.72 Å. At a charge of −2 the defect has the localised hole. 49% of its orbital is on one Te, with 20% on one Se nearby. The Te's bond to Zn, of 2.55 Å, lengthens by 0.07 Å, and its bond to In, of 2.69 Å, lengthens by 0.09 Å. The Te moves 0.26 Å relative to those neighbours.", "These energies put the crystal 9 meV per atom above its competing phases of other formulas, which is within the functional's error, so it is taken as level with them, which narrows the chemical potentials' range or fixes them.", "At a charge of +1 the defect can capture an electron from the conduction-band bottom, which frees 1.11 eV. The atoms then rearrange, by 41.0 amu^½ Å in mass-weighted distance, and give 1.33 eV to phonons, which is more than that, so it gives off no light. Of that relaxation, 0.07 eV is the correction for the cell's size, mostly for the ions' polarisation beyond it. The motion and its forces are only those within the cell. An atom moves by 1.5 Å or more, so that distance is too long if a like site lies nearer. By the forces that set off that motion, the phonons' mean energy is 8 meV, and so the Huang–Rhys factor is 161. The two states' parabolas cross 0.01 eV up, which is the classical barrier to capture without light. Any error in HSE06's gap passes into these energies. This capture is at the level (+1/0), 0.55 eV above the valence-band top and 1.11 eV below the conduction-band bottom. That isn't among the levels above, since the state at a charge of 0 misses being stable by 0.02 eV where it comes nearest. In that state, with one unpaired electron and 74% of the atoms' spin on two Se, one Se atom nearby moves 1.3 Å towards the site, and then has 1 Zn at 2.61 Å, 1 Te at 2.67 Å and 1 In at 2.69 Å. One pair of parabolas doesn't describe so long a move, so the phonons' energy, the Huang–Rhys factor and the barrier can't be trusted. In our tests in GaN, this method's emission peaks were 0.15 to 0.9 eV too low.", "At a charge of −1 or above, the vacancy's holes can bond the anions around it in many ways. So further starting structures brought those anions together, or moved one towards the empty site. The most promising new structures, if any, were also relaxed in r²SCAN+rVV10, and count where it finds them clearly lower. A still lower one isn't ruled out. The spin isn't settled, since with two unpaired electrons the charge of −1 lies only about 0.14 eV higher than with none. That near the valence-band top, and at so high a charge, (+2/+1) may not lie in the gap at all, given the error of the correction for the cell's size.", "These numbers aren't settled, and are only for information. Counted from the valence-band top, the runs put the level (−1/−2) at 0.84 eV.", "At a charge of +3, where it isn't stable, the last carriers may be the band's own, which only so small a cell holds near the defect. The size correction reaches 2.2 eV, so the energy at a charge of −3 is less sure. The level (+2/+1) lies inside r²SCAN's own valence band, and would leave the gap if it moved with that edge to HSE06's. The level (−2/−3) lies so near the conduction-band bottom that the charge −3 may not be stable. Each charge's spin was chosen at a k-point that splits degenerate levels, and in PBEsol unless another came close there, so a higher one may be the true one. At a charge of +1 and +2 it has in effect become Te on In's site beside a vacancy of Te. No barrier to that change was calculated, so a plain vacancy may persist, with other levels. Only the nearest neighbours are listed, so longer bonds may be left out."]}, "run_times": {"this_property": ["Our DFT code, r²SCAN single point (7 atoms, 4×4×4 k-mesh): 17 s on 4 vCPUs (AMD EPYC).", "Our DFT code, r²SCAN single point (7 atoms, 240 k-points): 18 s on 16 vCPUs (AMD EPYC).", "Our DFT code, r²SCAN single point with band energies (7 atoms, 4×4×4 k-mesh, bands at 196 k-points): 18 s on 16 vCPUs (AMD EPYC).", "Our DFT code, r²SCAN single point with band energies (7 atoms, 4×4×4 k-mesh, bands at 7 k-points): 17 s on 4 vCPUs (AMD EPYC).", "Our DFT code, HSE06 single point with band energies (7 atoms, 100 k-points, bands at 2 k-points): 4.0 min on 16 vCPUs (AMD EPYC).", "Our DFT code, r²SCAN single point with band energies (7 atoms, 100 k-points, bands at 4 k-points): 18 s on 4 vCPUs (AMD EPYC).", "Our DFT code, r²SCAN DFPT Γ-point phonons, permittivity and Born charges with their ground state (7 atoms, 150 k-points, 648-point k-mesh for the density and further k-points of its own for the field's response): 4.7 min on 16 vCPUs (AMD EPYC).", "pydefect, finite-size charge corrections, 68 runs: 2 to 5 s each on 4 vCPUs, summing to 2.5 min.", "Its runs, timed or not, include those on the perfect crystal, and any on an element, but not those behind its hull of competing phases."]}}